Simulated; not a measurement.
{"formula": "Tl2CrO4", "space_group": "Pnma", "property": "band gap under pressure", "method": {"name": "r²SCAN, from cells of slightly less and more volume with the shape and atoms relaxed, at 0 K", "program": "dft", "known_error": "In our tests of r²SCAN on nine mostly stiff crystals without moments, the gap's dE/d ln V was on average 1.0 eV from the measured one and its dE/dP 7 meV per GPa, though a soft crystal's error per GPa can be many times that."}, "notes": ["The slopes leave out spin–orbit coupling, which can change them.", "The remaining notes are on the crystal's structure and ground state.", "In a chromate or an alkali metal's vanadate, the gap in r²SCAN can be too wide, as four were by 15 to 23% in our tests."], "values": {"gap_slope_with_pressure_meV_per_GPa": -121, "gap_slope_with_log_volume_eV": 3.11, "least_direct_gap_slope_with_log_volume_eV": 2.67, "hydrostatic_bulk_modulus_GPa": 25.7}, "structure": {"cell": {"a": 7.933, "b": 5.864, "c": 10.812}, "sites": [["Tl", "4c", 0.0071, 0.25, 0.211], ["Tl", "4c", 0.3226, 0.25, 0.9244], ["Cr", "4c", 0.2846, 0.25, 0.5757], ["O", "4c", 0.2289, 0.25, 0.4283], ["O", "4c", 0.491, 0.25, 0.5861], ["O", "8d", 0.2086, 0.018, 0.6407]], "relaxed_in": "r²SCAN", "starting_structure": "a measured one from the Crystallography Open Database"}, "ground_state": {"method": "r²SCAN", "program": "dft", "energy_above_hull_meV_per_atom": 0, "band_gap_eV": 2.5, "band_gap_with_spin_orbit_eV": 2.46, "magnetic_order": "none"}, "notes_on_the_results": {"notes": ["With 2% less and more volume (steps of 0.02 in ln V), and the shape and atoms relaxed, the pressure changes by +0.56 and −0.47 GPa, which is a bulk modulus of 25.7 GPa. Each 1% of volume changes a by 0.34%, b by 0.14% and c by 0.53%.", "The r²SCAN gap changes by −65 meV when squeezed and by +59 meV when stretched, so dE/d ln V is 3.11 eV and dE/dP is −121.2 meV per GPa.", "The least direct gap changes by −57 meV when squeezed and by +50 meV when stretched, so its dE/d ln V is 2.67 eV and its dE/dP is −103.9 meV per GPa."]}, "run_times": {"this_property": ["r²SCAN relaxation in a fixed cell, 8 runs (28 atoms, 80 k-points): from 14 s (1 step) to 71 s (6 steps) on 16 vCPUs (Intel Xeon), summing to 6.2 min.", "r²SCAN single point with band energies, 3 runs (28 atoms, 24 k-points): from 7 s (bands at 34 k-points) to 21 s (bands at 53 k-points) on 16 vCPUs, summing to 39 s.", "Together these used 1.8 vCPU-hours."]}}